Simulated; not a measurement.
{"formula": "KSnSb", "space_group": "P6_3mc", "property": "dielectric response", "method": {"name": "r²SCAN perturbation theory for the field, and r²SCAN+rVV10 finite displacements for the vibrations, at 0 K", "program": "dft", "known_error": "In our tests against measurements, in r²SCAN, electronic permittivities of main-group and closed-shell compounds were typically 4% too high (65 crystals), and static ones under 20 were 4% off (85, mostly measured at room temperature)."}, "notes": ["In our tests on crystals that have gaps under 1.5 eV and no Pb or Bi, the electronic permittivity was up to 40% off.", "The indices and the reflectance, at normal incidence, hold well below the gap and above the vibrations, and the polarisability is by Clausius and Mossotti's relation. A single permittivity is a mean over directions, and the single index and the reflectance follow from the mean electronic permittivity. The principal indices are listed lowest first, and the birefringence is their spread.", "Tensors have x along a and y in the plane of a and b, and a Born tensor is that of the atom at its site's listed position, with a row for each direction of the field.", "The listed frequencies are harmonic, at Γ and transverse, with each degenerate set given once. Stability away from Γ wasn't calculated.", "The static permittivity is for a cell that keeps its shape, so it leaves out any part from a piezoelectric strain.", "The values leave out spin–orbit coupling.", "The remaining notes are on the crystal's structure and ground state.", "Without spin–orbit coupling, a narrow gap in r²SCAN+rVV10 of a compound of Sb, Te, Hg or Tl can be too wide as well as too narrow.", "With spin–orbit coupling a gap in r²SCAN+rVV10 is usually too narrow, so it needn't be nearer the real one than the gap without."], "caution": "Some of these results are doubtful; see the notes after them.", "structure": {"cell": {"a": 4.381, "c": 12.975}, "sites": [["K", "2b", "1/3", "2/3", 0], ["Sn", "2a", 0, 0, 0.2009], ["Sb", "2b", "1/3", "2/3", 0.3106]], "relaxed_in": "r²SCAN+rVV10", "starting_structure": "a measured one from the Crystallography Open Database"}, "values": {"static_permittivity": 11.9, "electronic_permittivity": 9.82, "ionic_permittivity": 2.04, "refractive_index": 3.13, "principal_refractive_indices": [2.577, 3.378, 3.378], "birefringence": 0.801, "reflectance_below_the_gap": 0.266, "electronic_polarisability_Å3_per_formula_unit": 19.2, "static_permittivity_tensor": [[13.2, 0, 0], [0, 13.2, 0], [0, 0, 9.25]], "electronic_permittivity_tensor": [[11.4, 0, 0], [0, 11.4, 0], [0, 0, 6.64]], "born_charges_e": [{"site": "K", "mean": 1.13, "tensor": [[0.85, 0, 0], [0, 0.85, 0], [0, 0, 1.68]]}, {"site": "Sn", "mean": 0.53, "tensor": [[1.04, 0, 0], [0, 1.04, 0], [0, 0, -0.48]]}, {"site": "Sb", "mean": -1.66, "tensor": [[-1.89, 0, 0], [0, -1.89, 0], [0, 0, -1.2]]}], "infrared_active_frequencies_cm-1": [91, 122, 158, 177], "permittivity_that_each_adds": [0.71, 0.87, 0.46, 0.0], "other_optical_frequencies_cm-1": [35, 52, 82, 128, 159, 182], "highest_polar_longitudinal_frequency_cm-1": 178}, "ground_state": {"method": "r²SCAN+rVV10", "program": "dft", "energy_above_hull_meV_per_atom": 0, "magnetic_order": "none"}, "notes_on_the_results": {"notes": ["The least direct gap is only 0.63 eV in r²SCAN+rVV10, whose gaps are usually too narrow, so the electronic permittivity and the figures that grow with it may be too large. In our tests r²SCAN's ε∞ was 7% above measurement in GaAs, but 29% in Cu₂O, whose band edge has d states.", "Of the 2.04 that the ions add to the mean permittivity, 0.87 comes from the vibration at 122 cm⁻¹ (kinetic energy 86% K), 0.71 from that at 91 cm⁻¹ (86% K) and 0.46 from that at 158 cm⁻¹ (51% Sb and 49% Sn). The polar vibrations' mean frequency, weighted by what each adds and taken over inverse squares, is 112 cm⁻¹.", "The lowest optical vibration's kinetic energy is 50% Sb and 50% Sn, and the highest one's 47% Sb and 46% Sn."]}, "run_times": {"this_property": ["r²SCAN+rVV10 finite-difference Γ-point phonons with their ground state (6 atoms, 243 k-points): 29 s on 16 vCPUs (AMD EPYC).", "r²SCAN DFPT permittivity and Born charges with their ground state (6 atoms, 243 k-points, further k-points of its own for the field's response): 7.8 min on 4 vCPUs (AMD EPYC 7R13).", "Together these used 39 vCPU-minutes."]}}